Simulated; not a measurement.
{"formula": "Ba3Sr2CaTe6", "space_group": "C2/m", "property": "dielectric response", "method": {"name": "r²SCAN perturbation theory for the field, and r²SCAN+rVV10 finite displacements for the vibrations, at 0 K", "program": "dft", "known_error": "In our tests against measurements, in r²SCAN, electronic permittivities of main-group and closed-shell compounds were typically 4% too high (65 crystals), and static ones under 20 were 4% off (85, mostly measured at room temperature)."}, "notes": ["The indices and the reflectance, at normal incidence, hold well below the gap and above the vibrations, and the polarisability is by Clausius and Mossotti's relation. A single permittivity is a mean over directions, and the single index and the reflectance follow from the mean electronic permittivity. The principal indices are listed lowest first, and the birefringence is their spread.", "Tensors have x along a and y in the plane of a and b, and a Born tensor is that of the atom at its site's listed position, with a row for each direction of the field. An element's sites are numbered in the structure's order.", "The listed frequencies are harmonic, at Γ and transverse, with each degenerate set given once. Stability away from Γ wasn't calculated.", "The values leave out spin–orbit coupling.", "The remaining notes are on the crystal's structure and ground state.", "The gap in r²SCAN+rVV10 is typically 20 to 30% too narrow, by our tests.", "With spin–orbit coupling a gap in r²SCAN+rVV10 is usually too narrow, so it needn't be nearer the real one than the gap without."], "values": {"static_permittivity": 11.1, "electronic_permittivity": 5.51, "ionic_permittivity": 5.55, "refractive_index": 2.35, "principal_refractive_indices": [2.344, 2.345, 2.355], "birefringence": 0.011, "reflectance_below_the_gap": 0.162, "electronic_polarisability_Å3_per_formula_unit": 67.3, "static_permittivity_tensor": [[11.1, 0, -0.1], [0, 11.0, 0], [-0.1, 0, 11.1]], "electronic_permittivity_tensor": [[5.52, 0, -0.02], [0, 5.5, 0], [-0.02, 0, 5.52]], "born_charges_e": [{"site": "Ba1", "mean": 2.55, "tensor": [[2.56, 0, -0.06], [0, 2.46, 0], [-0.05, 0, 2.63]]}, {"site": "Ba2", "mean": 2.53, "tensor": [[2.58, 0, -0.09], [0, 2.5, 0], [-0.09, 0, 2.51]]}, {"site": "Sr", "mean": 2.36, "tensor": [[2.32, 0, 0.08], [0, 2.38, 0], [0.08, 0, 2.37]]}, {"site": "Ca", "mean": 2.39, "tensor": [[2.38, 0, 0.05], [0, 2.49, 0], [0.04, 0, 2.31]]}, {"site": "Te1", "mean": -2.45, "tensor": [[-2.5, 0, 0], [0, -2.43, 0], [0, 0, -2.42]]}, {"site": "Te2", "mean": -2.45, "tensor": [[-2.45, 0, 0], [0, -2.44, 0], [-0.01, 0, -2.46]]}, {"site": "Te3", "mean": -2.46, "tensor": [[-2.42, 0, 0.02], [0, -2.48, 0], [0.02, 0, -2.48]]}], "infrared_active_frequencies_cm-1": [42, 42, 60, 81, 83, 85, 90, 97, 99, 102, 107, 113, 118, 119, 127, 129, 154, 163], "permittivity_that_each_adds": [0.0, 0.0, 0.0, 0.26, 0.37, 0.12, 0.02, 0.37, 0.12, 0.28, 0.41, 0.58, 0.91, 1.04, 0.17, 0.55, 0.18, 0.16], "other_optical_frequencies_cm-1": [40, 40, 57, 77, 84, 86, 89, 96, 97, 101, 107, 112, 119, 120, 134], "highest_polar_longitudinal_frequency_cm-1": 178}, "structure": {"cell": {"a": 20.933, "b": 4.799, "c": 9.611, "beta": 103.37}, "sites": [["Ba", "2a", 0, 0, 0], ["Ba", "4i", 0.3326, 0, 0.6656], ["Sr", "4i", 0.3344, 0, 0.1681], ["Ca", "2c", 0, 0, 0.5], ["Te", "4i", 0.1603, 0, 0.5886], ["Te", "4i", 0.1697, 0, 0.0762], ["Te", "4i", 0.4979, 0, 0.266]], "relaxed_in": "r²SCAN+rVV10", "starting_structure": "a calculated one from the Alexandria database"}, "ground_state": {"method": "r²SCAN+rVV10", "program": "dft", "energy_above_hull_meV_per_atom": 17, "magnetic_order": "none"}, "notes_on_the_results": {"notes": ["Of the 5.55 that the ions add to the mean permittivity, 1.04 comes from the vibration at 119 cm⁻¹ (kinetic energy 51% Sr and 40% Te), 0.91 from that at 118 cm⁻¹ (49% Sr and 41% Te) and 0.58 from that at 113 cm⁻¹ (49% Ba and 46% Te). The lowest vibration that adds 0.1 or more is at 81 cm⁻¹ (59% Ba, 30% Te and 11% Ca), and adds 0.26. The polar vibrations' mean frequency, weighted by what each adds and taken over inverse squares, is 109 cm⁻¹.", "The lowest optical vibration's kinetic energy is 52% Te, 32% Ba and 16% Sr, and the highest one's 81% Ca.", "The structure's symmetry forbids piezoelectricity."]}, "run_times": {"this_property": ["r²SCAN+rVV10 finite-difference Γ-point phonons with their ground state (12 atoms, 36 k-points): 2.1 min on 16 vCPUs (AMD EPYC).", "r²SCAN DFPT permittivity and Born charges with their ground state (12 atoms, 36 k-points, further k-points of its own for the field's response): 78 s on 16 vCPUs (AMD EPYC).", "Together these used 54 vCPU-minutes."]}}